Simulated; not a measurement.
{"formula": "CaSeO4", "space_group": "I4_1/a", "property": "point defect", "of": {"defect": "Na on Ca's site"}, "method": {"name": "HSE06 supercell at one k-point, with the atoms held where r²SCAN left them after a search in PBEsol, and corrected for its size", "program": "VASP 6.6.1, with our DFT code for the band gap and the permittivities, and pydefect 0.10.1 for the correction", "known_error": "Only two deep acceptors' levels were checked, which were 0.06 and 0.13 eV deeper than measured; it binds localised holes less deeply than our study in r²SCAN, by up to 2 eV in the widest gaps."}, "notes": ["Charges from +3 to −1 were calculated, in a supercell of 60 atoms whose images lie 9.9 Å apart. There, at one mean-value k-point, away from Γ, VASP relaxed 17 defect structures with PBEsol, and then, with r²SCAN, the best at each charge that the defect held. A relaxation stops, often at its first step in the second functional, once it is predicted to gain under 4 meV more in the first or 8 meV in the second, and that gain is counted. One that runs out of steps may have up to 50 meV left. The size correction (after Kumagai and Oba) uses a static permittivity of 8.7 to 10.1 by axis.", "This Na has no valence electron left to give once the defect's charge is −1, so at +1 the further holes are on the host's atoms. Only the nearest neighbours are listed, so longer bonds may be left out.", "The remaining notes are on the crystal's structure and ground state.", "The gap in r²SCAN is typically 20 to 30% too narrow, by our tests."], "caution": "Some of these results are doubtful; see the notes after them.", "structure": {"origin_choice": 2, "cell": {"a": 5.055, "c": 11.631}, "sites": [["Ca", "4a", 0, 0.25, 0.125], ["Se", "4b", 0, 0.25, 0.625], ["O", "16f", 0.1319, 0.009, 0.7014]], "relaxed_in": "r²SCAN", "starting_structure": "a calculated one from the Materials Project"}, "values": {"host_band_gap_eV": 5.78, "stable_charges": [1, -1], "transition_levels": [{"charges": "+1/-1", "above_valence_band_eV": 1.02, "below_conduction_band_eV": 4.76}]}, "ground_state": {"method": "r²SCAN", "program": "our DFT code", "energy_above_hull_meV_per_atom": 0, "magnetic_order": "none"}, "notes_on_the_results": {"notes": ["VASP then ran HSE06 on three of the defect's structures and on the perfect cell, with the atoms held. Those are the states that were stable in r²SCAN or might become so, and the hybrid hasn't tested any other charge. The valence-band top is the perfect cell's highest level, moved by r²SCAN's step from its k-point to the true top, and the gap of 5.8 eV is HSE06's by our DFT code.", "As the Fermi level rises through the gap, the defect's charge goes from +1 to −1. (+1/−1) lies 1.02 eV above the valence-band top and 4.76 eV below the conduction-band bottom. It takes more than one electron at once (negative U), and there the charge 0 lies 0.32 eV higher.", "Counting from the valence-band top, the study from r²SCAN's energies, in the same gap, has (+1/0) unsettled at 0.61 eV; (0/−1) at 1.41 eV. That study's energy at a charge of 0 isn't plain r²SCAN's, whose self-interaction tends to spread a carrier. The trapped hole's energy is taken from its orbital, as calculated in the same structure without that carrier.", "At a charge of −1, it has 8 O at 2.47 to 2.55 Å, where Ca had 8 O at 2.44 to 2.50 Å. At a charge of +1, it has 8 O at 2.33 to 2.66 Å, where Ca had 8 O at 2.44 to 2.50 Å, and one O atom has moved 1.1 Å off its site, and two O have formed a bond of 1.45 Å.", "At a charge of +1, HSE06 leaves a force of 0.8 eV/Å, net of any in the perfect cell, on an atom, so that state might gain up to some tenths of an eV by relaxing. With self-interaction taken out, the study in r²SCAN traps a hole 1.41 eV from the valence-band top, at a charge of 0. Methods can differ by half an eV or more on such a carrier, even on one structure.", "HSE06 often makes so wide a gap too narrow, by a few tenths of an eV or, in the widest, by over 2 eV, so levels may lie further from one edge or both than is given, and one just inside the true gap may be missed.", "Another form of this crystal is 1 meV per atom lower, so this one may be unstable to a distortion that this supercell can't hold."]}, "run_times": {"this_property": ["Our DFT code, r²SCAN single point (12 atoms, 75 k-points): 6 s on 4 vCPUs (AMD EPYC).", "Our DFT code, HSE06 single point with band energies (12 atoms, 32 k-points, bands at 1 k-point): 21 s on 16 vCPUs (AMD EPYC).", "Our DFT code, r²SCAN single point with band energies (12 atoms, 128 k-points, bands at 4 k-points): 9 s on 4 vCPUs (AMD EPYC).", "Our DFT code, r²SCAN DFPT Γ-point phonons, permittivity and Born charges with their ground state (12 atoms, 75 k-points, further k-points of its own for the field's response): 24 s on 16 vCPUs (Intel Xeon).", "pydefect, finite-size charge corrections, 26 runs: 1 to 3 s each on 4 vCPUs, summing to 54 s.", "Its runs, timed or not, include those on the perfect crystal, and the semilocal search for the defect's structures."]}}